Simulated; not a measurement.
{"formula": "YZrAu2", "space_group": "Amm2", "property": "electric field gradients and quadrupole couplings", "method": {"name": "r²SCAN", "program": "dft", "known_error": "These runs use's own PAW data, which differ from the ground state's."}, "notes": ["The gradients are for atoms at rest. Vzz is the tensor's principal value of largest size. A coupling is the size of eQVzz/h, for the isotope's tabulated quadrupole moment Q (Stone, IAEA, INDC(NDS)-0833, 2021). A site's number counts its element's sites in the structure's order.", "Spin–orbit coupling is left out, which can move the gradients at and beside Au. In our tests it moved some heavy elements' by next to nothing, and Bi's in Bi₂Se₃ by over half."], "caution": "Some of these results are doubtful; see the notes after them.", "structure": {"cell": {"a": 4.5, "b": 3.612, "c": 10.808}, "sites": [["Y", "2a", 0, 0, 0], ["Zr", "2b", 0.5, 0, 0.2809], ["Au", "2a", 0, 0, 0.7319], ["Au", "2b", 0.5, 0, 0.5554]], "relaxed_in": "r²SCAN", "starting_structure": "a calculated one from the Alexandria database"}, "values": {"sites": {"Y": {"Vzz_1e21_V_per_m2": 3.68, "asymmetry": 0.02}, "Zr": {"Vzz_1e21_V_per_m2": 0.17, "asymmetry": 0.88, "isotope": "91Zr", "quadrupole_coupling_size_MHz": 0.718, "highest_NQR_line_MHz": 0.194}, "Au1": {"Vzz_1e21_V_per_m2": -17.6, "asymmetry": 0.89, "Vzz_axis": "along a", "isotope": "197Au", "quadrupole_coupling_size_MHz": 233, "highest_NQR_line_MHz": 131}, "Au2": {"Vzz_1e21_V_per_m2": -30.8, "asymmetry": 0.94, "Vzz_axis": "along c (towards a neighbouring Zr)", "isotope": "197Au", "quadrupole_coupling_size_MHz": 407, "highest_NQR_line_MHz": 231}}}, "ground_state": {"method": "r²SCAN", "program": "dft", "energy_above_hull_meV_per_atom": 50, "magnetic_order": "none"}, "notes_on_the_results": {"notes": ["By Löwdin's projections in the DFT code, Au1's d orbitals hold 9.51 electrons, and dxy + dx²−y² − (dxz + dyz)/2 − dz² is +0.03, with z along the axis of Vzz; Au2's d orbitals hold 9.53 electrons, and dxy + dx²−y² − (dxz + dyz)/2 − dz² is +0.02, with z along the axis of Vzz. These counts move charge from anions to cations, so they compare only between sites with like neighbours, and to about 0.03 electron. A positive imbalance makes Vzz more positive, but uneven p orbitals, which aren't counted, often outweigh it.", "The gradient at Au1 and Au2 is less sure than the known error says. Those of linear gold(I) were 11 to 38% too small, and those of square-planar gold(III) up to 1.9 mm/s off, most of all where the measured one is near zero.", "At Y and Zr, a coarser mesh of k-points may change the gradient by up to a quarter, or by 0.04 × 10²¹ V/m² where it is small.", "Where the asymmetry is near 1, Vzz's sign and axis say little.", "The remaining notes are on the crystal's structure and ground state.", "The crystal's relaxation began in space group Pm with 4 atoms in the primitive cell, and ended within 0.03 Å of the higher symmetry of space group Amm2."]}, "run_times": {"this_property": ["r²SCAN single point with electric field gradients (4 atoms, 11,220 k-points): 1.7 min on 16 vCPUs (Intel Xeon).", "r²SCAN single point with electric field gradients on a coarser k-mesh as a check (4 atoms, 4,488 k-points): 89 s on 4 vCPUs (Intel Xeon).", "r²SCAN single point (4 atoms, 2,340 k-points): 23 s on 16 vCPUs (AMD EPYC).", "Together these used 40 vCPU-minutes."]}}